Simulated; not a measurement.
{"formula": "La6OsPt2Cl3", "space_group": "C2/m", "property": "plasma frequency and Fermi velocity", "method": {"name": "r²SCAN+rVV10", "program": "The DFT code and BoltzTraP2 26.3.1", "known_error": "In our tests on 28 metals, its plasma frequencies missed the measured ones by 13% in the median and were mostly too high, most of all in the magnets Fe and FeSn, at 1.7 and 2.6 times the measured."}, "notes": ["BoltzTraP2 interpolated the bands from 504 irreducible k-points. The sums over the Fermi surface are at 300 K, without spin–orbit coupling. The plasma frequency is Drude's, unscreened. All electrons are taken to have one mean free path λ, which isn't calculated. Correlations that make electrons heavier are left out."], "structure": {"cell": {"a": 7.241, "b": 12.573, "c": 7.863, "beta": 107.84}, "sites": [["La", "4i", 0.2514, 0, 0.7902], ["La", "8j", 0.231, 0.1606, 0.2111], ["Os", "2a", 0, 0, 0], ["Pt", "4g", 0, 0.3328, 0], ["Cl", "2d", 0, 0.5, 0.5], ["Cl", "4h", 0, 0.1632, 0.5]], "relaxed_in": "r²SCAN+rVV10", "starting_structure": "a calculated one from the Alexandria database"}, "values": {"plasma_frequency_eV": 2.46, "rms_fermi_velocity_1e5_m_per_s": 3.21, "resistivity_times_mean_free_path_1e-16_ohm_m2": 27.5, "lowest_plasma_frequency_eV": 1.17, "highest_plasma_frequency_eV": 2.93, "resistivity_times_mean_free_path_along_best_axis_1e-16_ohm_m2": 20.0, "resistivity_times_mean_free_path_along_worst_axis_1e-16_ohm_m2": 96.6}, "ground_state": {"method": "r²SCAN+rVV10", "program": "dft", "energy_above_hull_meV_per_atom": 0, "magnetic_order": "none"}, "notes_on_the_results": {"notes": ["The plasma frequency is 2.93 eV along b, 2.87 along a and 1.17 normal to the ab plane, with a root mean square of 2.46. On their own k-mesh, these sums have 0.64 states per eV and atom at the Fermi level.", "The resistivity times λ is 20.0 × 10⁻¹⁶ Ω m² along b, 20.5 along a and 96.6 normal to the ab plane, with a harmonic mean of 27.5."]}, "run_times": {"this_property": ["r²SCAN+rVV10 single point with band energies, 5 runs (12 atoms, 180 k-points): from 23 s (bands at 185 k-points) to 53 s (bands at 320 k-points) on 16 vCPUs (Intel Xeon), summing to 3.5 min.", "BoltzTraP2, band interpolation and Boltzmann transport, 3 runs (12 atoms): from 2 s (8 bands, 75 irreducible k-points) to 2 s (7 bands, 504 irreducible k-points) on 4 vCPUs (AMD EPYC), summing to 6 s.", "Together these used 56 vCPU-minutes."]}}